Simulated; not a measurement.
{"formula": "Al5P3S3", "space_group": "Pmm2", "property": "piezoelectric response", "method": {"name": "r²SCAN, from the Berry phases and stresses of strained cells, the Born charges and the vibrations at Γ, at 0 K", "program": "dft", "known_error": "In our tests of r²SCAN on three crystals like wurtzite, d₃₃ was 2 to 20% from the measured one, and a soft crystal's coefficients, or those whose electrons' and atoms' parts largely cancel, can be much further off."}, "notes": ["The coefficients are the independent ones of one domain, in Voigt's notation, with x along a and y in the plane of a and b. e is for a held strain, and d for a free crystal. Both change sign in the inverted crystal.", "The remaining notes are on the crystal's structure and ground state.", "The gap in r²SCAN is typically 20 to 30% too narrow, by our tests."], "caution": "Some of these results are doubtful; see the notes after them.", "values": {"largest_longitudinal_e_C_per_m2": 0.22, "largest_longitudinal_d_pC_per_N": 2.9, "largest_shear_d_pC_per_N": 7.0, "size_of_hydrostatic_d_pC_per_N": 0.3, "largest_longitudinal_g_mV_m_per_N": 41.2, "largest_thickness_coupling_k2_percent": 0.6, "largest_shear_thickness_coupling_k2_percent": 2.4, "largest_clamped_film_e31f_C_per_m2": 0.24, "largest_harvesting_figure_GPa": 0.82, "e_C_per_m2": {"e15": -0.09, "e24": -0.24, "e31": 0.02, "e32": -0.08, "e33": 0.02}, "d_pC_per_N": {"d15": -1.8, "d24": -7.0, "d31": 0.1, "d32": -0.8, "d33": 0.5}, "elastic_constants_GPa": {"C11": 138, "C12": 15.5, "C13": 41.6, "C22": 123, "C23": 38.5, "C33": 88.5, "C44": 34.9, "C55": 48.9, "C66": 16.6}}, "structure": {"cell": {"a": 3.793, "b": 11.369, "c": 5.44}, "sites": [["Al", "1a", 0, 0, 0], ["Al", "2g", 0, 0.3432, 0.0155], ["Al", "2h", 0.5, 0.171, 0.5041], ["P", "1c", 0.5, 0, 0.2571], ["P", "2g", 0, 0.1739, 0.7588], ["S", "1b", 0, 0.5, 0.7837], ["S", "2h", 0.5, 0.336, 0.2645]], "relaxed_in": "r²SCAN", "starting_structure": "a calculated one from the Alexandria database"}, "ground_state": {"method": "r²SCAN", "program": "dft", "energy_above_hull_meV_per_atom": 11, "magnetic_order": "none"}, "notes_on_the_results": {"notes": ["The longitudinal e is largest in size along (x, y, z) = (0.00, 0.82, 0.57), at −0.22 C/m². Of that, +0.63 comes from the electrons with the atoms held, and −0.85 from the atoms' shifts.", "A plate's most nearly longitudinal thickness vibration has a coupling k² of up to 0.6%, with the plate's normal along (x, y, z) = (0.00, 0.79, 0.61). Along it, the static permittivity with the cell held is 7.9, and the stiffness against stretching is 111 GPa. A shear thickness vibration's k² is up to 2.4%, with the normal along b. Its motion is along (x, y, z) = (0.00, 0.00, 1.00), with an e of 0.24 C/m² in size and a stiffness at zero field of 34.9 GPa. The static permittivity along that normal is 7.9.", "In a film that its substrate holds in the plane, the transverse coefficient e₃₁,f, which is the charge on its faces for a stretch in the plane, is up to 0.24 C/m² in size, with the film's normal along (x, y, z) = (0.00, 0.81, 0.59). With that normal, e₃₁,f is +0.24 C/m² for a stretch along (x, y, z) = (0.00, −0.59, 0.81), against +0.08 for one across that. Of the +0.24, −0.52 comes from the electrons with the atoms held, and +0.76 from the atoms' shifts. The harvesting figure e₃₁,f²/ε is up to 0.82 GPa, with the normal along (x, y, z) = (0.00, 0.81, 0.59), where the film's relative permittivity is 7.9.", "In size, the largest longitudinal d is 2.9 pC/N, along (x, y, z) = (0.00, 0.83, 0.56). The largest voltage coefficient g of a plate with electrodes on its faces, which is d over the free crystal's permittivity, both along its normal, is 41.2 mV m/N, along (x, y, z) = (0.00, 0.83, 0.56). The largest shear coefficient of any cut is 7.0 pC/N in size, with the field along b, and the shear in a plane that contains the field. The hydrostatic coefficient, which is the polarisation that an equal pressure on all sides gives, is 0.3 pC/N in size. For a field along the polar axis, in whichever sense gives the larger result, the least of the three principal strain coefficients is −0.5 pC/N. That is no further from zero than its error of 0.8 pC/N, so its sign isn't settled.", "The electrons' and the atoms' parts largely cancel, so e and the figures that follow from it are rough."]}, "run_times": {"this_property": ["r²SCAN DFPT Γ-point phonons, permittivity and Born charges with their ground state (11 atoms, 64 k-points, further k-points of its own for the field's response): 35 s on 16 vCPUs (AMD EPYC).", "r²SCAN single point with Berry-phase polarisation, 7 runs (11 atoms, 105 k-points): 10 to 14 s each on 4 vCPUs (AMD EPYC), summing to 89 s.", "Together these used 15 vCPU-minutes."]}}